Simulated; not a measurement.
{"material": "amorphous Ti₀.₇Y₀.₃O₁.₈₅ on GaN", "family": "amorphous insulators on GaN and silicon carbide", "design": {"channel": "GaN", "host": "Ti", "guest": "Y", "share": 0.3, "nitrogen": 0}, "what": "one periodic stack of amorphous Ti₀.₇Y₀.₃O₁.₈₅ and GaN(0001), with two interfaces", "formula": "Ga120Ti28Y12H18N120O83", "method": "Quenched from the melt with the learned potential PET-MAD, and partly relaxed in r²SCAN with the channel's inner planes held. The barriers use this stack's line-up, HSE06 edges for the channel, and dielectric-dependent PBE0 edges for the vibrating glass. The channel is two mirrored halves, whose backs are capped with hydrogen and face each other across a gap.", "check_against_measurements": {"summary": "Barriers for holes were compared with 18 photoemission values from three groups, mostly of simple oxides on GaN. A change of insulator within one group's values was 0.63 eV off, against 1.03 eV for predicting no change, but among the metal oxides alone it was hardly better than predicting no change. Barriers for electrons failed the same check (1.6 eV off, no better than no change), and oxynitrides, the interface's own dipole and the other properties are unchecked.", "properties": {"barrier for holes": {"bar": "missed, with an error in a change of 0.63 eV, where 0.5 was allowed and predicting no change gives 1.03", "least_change_taken_as_resolved": "0.65 eV"}}, "failed": {"barrier for electrons": "an error in a change of 1.63 eV, against a bar of 0.50 and 1.60 for predicting no change"}}, "known_limit": "Against 12 measured cases on GaN and SiC, ten of this method's conduction edges were within about 0.8 eV, as often high as low. MgO's was about 3 eV too low, and that of an oxide of Al and Ti 1.5 eV too high. So a change in the barrier for electrons between insulators was no better than predicting none.", "caveats": ["By our own rule, a cell is partly crystallised if its cations' strongest Bragg peak is over half a perfect crystal's. Glassy ones have 0.15 to 0.4 of it, and some lie between.", "The hybrid's gaps of these glasses can miss those of real films by about 2 eV either way. Silica's is 9.9 eV against a measured 8.9 (Afanas'ev and Stesmans, 2000), and MgO's barriers on GaN are 2.3 eV for holes and 0.1 for electrons, against a measured 1.2 and 2.8 (Supardan and colleagues, 2019)."], "against_photoemission": "This very pair wasn't compared. In the check's TiO₂ on GaN, the insulator's conduction edge over the channel's valence edge is 0.53 eV above one group's measured value, and the barrier for holes is 0.34 eV above one group's measured value. This design may miss by another amount.", "quench_ps": 13.8, "partly_crystallised": false, "strongest_bragg_peak_of_the_cations": 0.174, "barriers_ev": {"electrons": 0.597, "holes": 1.152}, "r2scan_gap_at_one_k_point_ev": 2.396, "largest_force_left_ev_angstrom": 0.064, "structure_from_learned_potential": {"lattice_angstrom": [[9.567, 5.524, 0.0], [-9.567, 5.524, 0.0], [0.0, 0.0, 46.408]], "sites_fractional": [["Ga", 0.0039, 0.4987, 0.6055], ["Ga", 0.166, 0.834, 0.605], ["Ga", 0.9979, 0.9996, 0.6047], ["Ga", 0.1672, 0.3312, 0.6041], ["Ga", 0.3388, 0.6683, 0.6043], ["Ga", 0.3351, 0.1647, 0.6044], ["Ga", 0.5008, 0.5018, 0.604], ["Ga", 0.6681, 0.8326, 0.6034], ["Ga", 0.496, 0.9959, 0.6038], ["Ga", 0.6667, 0.3318, 0.6055], ["Ga", 0.8304, 0.6627, 0.6062], ["Ga", 0.83, 0.1644, 0.6037], ["N", 0.1692, 0.6675, 0.592], ["N", 0.3303, 0.9976, 0.5894], ["N", 0.1667, 0.1646, 0.5915], ["N", 0.3332, 0.4986, 0.5903], ["N", 0.5019, 0.8323, 0.5901], ["N", 0.5011, 0.3343, 0.5914], ["N", 0.6689, 0.6665, 0.5903], ["N", 0.8329, 0.9997, 0.5901], ["N", 0.6628, 0.1648, 0.591], ["N", 0.8367, 0.4991, 0.5918], ["N", 0.9966, 0.8308, 0.5918], ["N", 0.9996, 0.331, 0.5908], ["Ga", 0.167, 0.6669, 0.5492], ["Ga", 0.3327, 0.9995, 0.5483], ["Ga", 0.1667, 0.1663, 0.5489], ["Ga", 0.3335, 0.5, 0.5485], ["Ga", 0.5002, 0.8332, 0.5483], ["Ga", 0.5003, 0.3334, 0.549], ["Ga", 0.6676, 0.6668, 0.5485], ["Ga", 0.8334, 0.9999, 0.5484], ["Ga", 0.6659, 0.1666, 0.5488], ["Ga", 0.834, 0.5001, 0.5493], ["Ga", 0.9993, 0.8327, 0.5493], ["Ga", 1.0, 0.3333, 0.5487], ["N", 0.0, 0.5, 0.5348], ["N", 0.1667, 0.8333, 0.5348], ["N", 0.0, 0.0, 0.5348], ["N", 0.1667, 0.3333, 0.5348], ["N", 0.3333, 0.6667, 0.5348], ["N", 0.3333, 0.1667, 0.5348], ["N", 0.5, 0.5, 0.5348], ["N", 0.6667, 0.8333, 0.5348], ["N", 0.5, 0.0, 0.5348], ["N", 0.6667, 0.3333, 0.5348], ["N", 0.8333, 0.6667, 0.5348], ["N", 0.8333, 0.1667, 0.5348], ["Ga", 0.0, 0.5, 0.4927], ["Ga", 0.1667, 0.8333, 0.4927], ["Ga", 0.0, 0.0, 0.4927], ["Ga", 0.1667, 0.3333, 0.4927], ["Ga", 0.3333, 0.6667, 0.4927], ["Ga", 0.3333, 0.1667, 0.4927], ["Ga", 0.5, 0.5, 0.4927], ["Ga", 0.6667, 0.8333, 0.4927], ["Ga", 0.5, 0.0, 0.4927], ["Ga", 0.6667, 0.3333, 0.4927], ["Ga", 0.8333, 0.6667, 0.4927], ["Ga", 0.8333, 0.1667, 0.4927], ["N", 0.1667, 0.6667, 0.4789], ["N", 0.3333, 1.0, 0.4789], ["N", 0.1667, 0.1667, 0.4789], ["N", 0.3333, 0.5, 0.4789], ["N", 0.5, 0.8333, 0.4789], ["N", 0.5, 0.3333, 0.4789], ["N", 0.6667, 0.6667, 0.4789], ["N", 0.8333, 1.0, 0.4789], ["N", 0.6667, 0.1667, 0.4789], ["N", 0.8333, 0.5, 0.4789], ["N", 0.0, 0.8333, 0.4789], ["N", 1.0, 0.3333, 0.4789], ["Ga", 0.1667, 0.6667, 0.4367], ["Ga", 0.3333, 1.0, 0.4367], ["Ga", 0.1667, 0.1667, 0.4367], ["Ga", 0.3333, 0.5, 0.4367], ["Ga", 0.5, 0.8333, 0.4367], ["Ga", 0.5, 0.3333, 0.4367], ["Ga", 0.6667, 0.6667, 0.4367], ["Ga", 0.8333, 1.0, 0.4367], ["Ga", 0.6667, 0.1667, 0.4367], ["Ga", 0.8333, 0.5, 0.4367], ["Ga", 0.0, 0.8333, 0.4367], ["Ga", 1.0, 0.3333, 0.4367], ["N", 0.0, 0.5, 0.4229], ["N", 0.1667, 0.8333, 0.4229], ["N", 0.0, 0.0, 0.4229], ["N", 0.1667, 0.3333, 0.4229], ["N", 0.3333, 0.6667, 0.4229], ["N", 0.3333, 0.1667, 0.4229], ["N", 0.5, 0.5, 0.4229], ["N", 0.6667, 0.8333, 0.4229], ["N", 0.5, 0.0, 0.4229], ["N", 0.6667, 0.3333, 0.4229], ["N", 0.8333, 0.6667, 0.4229], ["N", 0.8333, 0.1667, 0.4229], ["Ga", 0.0, 0.5, 0.3807], ["Ga", 0.1667, 0.8333, 0.3807], ["Ga", 0.0, 0.0, 0.3807], ["Ga", 0.1667, 0.3333, 0.3807], ["Ga", 0.3333, 0.6667, 0.3807], ["Ga", 0.3333, 0.1667, 0.3807], ["Ga", 0.5, 0.5, 0.3807], ["Ga", 0.6667, 0.8333, 0.3807], ["Ga", 0.5, 0.0, 0.3807], ["Ga", 0.6667, 0.3333, 0.3807], ["Ga", 0.8333, 0.6667, 0.3807], ["Ga", 0.8333, 0.1667, 0.3807], ["N", 0.1667, 0.6667, 0.3669], ["N", 0.3333, 1.0, 0.3669], ["N", 0.1667, 0.1667, 0.3669], ["N", 0.3333, 0.5, 0.3669], ["N", 0.5, 0.8333, 0.3669], ["N", 0.5, 0.3333, 0.3669], ["N", 0.6667, 0.6667, 0.3669], ["N", 0.8333, 1.0, 0.3669], ["N", 0.6667, 0.1667, 0.3669], ["N", 0.8333, 0.5, 0.3669], ["N", 0.0, 0.8333, 0.3669], ["N", 1.0, 0.3333, 0.3669], ["H", 0.3333, 1.0, 0.345], ["H", 0.1667, 0.1667, 0.345], ["H", 0.3333, 0.5, 0.345], ["H", 0.5, 0.8333, 0.345], ["H", 0.6667, 0.6667, 0.345], ["H", 0.6667, 0.1667, 0.345], ["H", 0.8333, 0.5, 0.345], ["H", 0.0, 0.8333, 0.345], ["H", 1.0, 0.3333, 0.345], ["Ga", 0.9998, 0.5045, 0.0005], ["Ga", 0.1626, 0.8325, 0.9995], ["Ga", 0.9941, 0.9977, 0.9995], ["Ga", 0.1614, 0.3299, 0.9992], ["Ga", 0.3324, 0.6696, 0.0011], ["Ga", 0.3249, 0.1663, 0.9984], ["Ga", 0.4974, 0.4978, 0.0012], ["Ga", 0.6625, 0.8344, 0.0011], ["Ga", 0.4984, 0.0053, 0.0014], ["Ga", 0.664, 0.3402, 0.9989], ["Ga", 0.8314, 0.6693, 0.9987], ["Ga", 0.8275, 0.1657, 0.9996], ["N", 0.1669, 0.669, 0.0147], ["N", 0.3289, 0.0017, 0.0129], ["N", 0.1596, 0.1643, 0.0139], ["N", 0.3289, 0.4992, 0.0133], ["N", 0.4971, 0.8369, 0.0148], ["N", 0.4927, 0.3289, 0.014], ["N", 0.6642, 0.6675, 0.0137], ["N", 0.8304, 0.0008, 0.0141], ["N", 0.6651, 0.1727, 0.0136], ["N", 0.8324, 0.5043, 0.0135], ["N", 0.9964, 0.8337, 0.0135], ["N", 0.9962, 0.3334, 0.0132], ["Ga", 0.1669, 0.6672, 0.0561], ["Ga", 0.3322, 0.0004, 0.0554], ["Ga", 0.1659, 0.1663, 0.0556], ["Ga", 0.3324, 0.4996, 0.0557], ["Ga", 0.4998, 0.8338, 0.0564], ["Ga", 0.4989, 0.3319, 0.0557], ["Ga", 0.667, 0.6669, 0.0558], ["Ga", 0.8336, 0.0005, 0.0559], ["Ga", 0.6671, 0.1681, 0.0557], ["Ga", 0.8333, 0.5008, 0.0555], ["Ga", 0.9994, 0.8333, 0.0555], ["Ga", 0.9997, 0.3333, 0.0554], ["N", 0.0, 0.5, 0.0698], ["N", 0.1667, 0.8333, 0.0698], ["N", 0.0, 0.0, 0.0698], ["N", 0.1667, 0.3333, 0.0698], ["N", 0.3333, 0.6667, 0.0698], ["N", 0.3333, 0.1667, 0.0698], ["N", 0.5, 0.5, 0.0698], ["N", 0.6667, 0.8333, 0.0698], ["N", 0.5, 0.0, 0.0698], ["N", 0.6667, 0.3333, 0.0698], ["N", 0.8333, 0.6667, 0.0698], ["N", 0.8333, 0.1667, 0.0698], ["Ga", 0.0, 0.5, 0.1119], ["Ga", 0.1667, 0.8333, 0.1119], ["Ga", 0.0, 0.0, 0.1119], ["Ga", 0.1667, 0.3333, 0.1119], ["Ga", 0.3333, 0.6667, 0.1119], ["Ga", 0.3333, 0.1667, 0.1119], ["Ga", 0.5, 0.5, 0.1119], ["Ga", 0.6667, 0.8333, 0.1119], ["Ga", 0.5, 0.0, 0.1119], ["Ga", 0.6667, 0.3333, 0.1119], ["Ga", 0.8333, 0.6667, 0.1119], ["Ga", 0.8333, 0.1667, 0.1119], ["N", 0.1667, 0.6667, 0.1257], ["N", 0.3333, 1.0, 0.1257], ["N", 0.1667, 0.1667, 0.1257], ["N", 0.3333, 0.5, 0.1257], ["N", 0.5, 0.8333, 0.1257], ["N", 0.5, 0.3333, 0.1257], ["N", 0.6667, 0.6667, 0.1257], ["N", 0.8333, 1.0, 0.1257], ["N", 0.6667, 0.1667, 0.1257], ["N", 0.8333, 0.5, 0.1257], ["N", 0.0, 0.8333, 0.1257], ["N", 1.0, 0.3333, 0.1257], ["Ga", 0.1667, 0.6667, 0.1679], ["Ga", 0.3333, 1.0, 0.1679], ["Ga", 0.1667, 0.1667, 0.1679], ["Ga", 0.3333, 0.5, 0.1679], ["Ga", 0.5, 0.8333, 0.1679], ["Ga", 0.5, 0.3333, 0.1679], ["Ga", 0.6667, 0.6667, 0.1679], ["Ga", 0.8333, 1.0, 0.1679], ["Ga", 0.6667, 0.1667, 0.1679], ["Ga", 0.8333, 0.5, 0.1679], ["Ga", 0.0, 0.8333, 0.1679], ["Ga", 1.0, 0.3333, 0.1679], ["N", 0.0, 0.5, 0.1817], ["N", 0.1667, 0.8333, 0.1817], ["N", 0.0, 0.0, 0.1817], ["N", 0.1667, 0.3333, 0.1817], ["N", 0.3333, 0.6667, 0.1817], ["N", 0.3333, 0.1667, 0.1817], ["N", 0.5, 0.5, 0.1817], ["N", 0.6667, 0.8333, 0.1817], ["N", 0.5, 0.0, 0.1817], ["N", 0.6667, 0.3333, 0.1817], ["N", 0.8333, 0.6667, 0.1817], ["N", 0.8333, 0.1667, 0.1817], ["Ga", 0.0, 0.5, 0.2239], ["Ga", 0.1667, 0.8333, 0.2239], ["Ga", 0.0, 0.0, 0.2239], ["Ga", 0.1667, 0.3333, 0.2239], ["Ga", 0.3333, 0.6667, 0.2239], ["Ga", 0.3333, 0.1667, 0.2239], ["Ga", 0.5, 0.5, 0.2239], ["Ga", 0.6667, 0.8333, 0.2239], ["Ga", 0.5, 0.0, 0.2239], ["Ga", 0.6667, 0.3333, 0.2239], ["Ga", 0.8333, 0.6667, 0.2239], ["Ga", 0.8333, 0.1667, 0.2239], ["N", 0.1667, 0.6667, 0.2377], ["N", 0.3333, 1.0, 0.2377], ["N", 0.1667, 0.1667, 0.2377], ["N", 0.3333, 0.5, 0.2377], ["N", 0.5, 0.8333, 0.2377], ["N", 0.5, 0.3333, 0.2377], ["N", 0.6667, 0.6667, 0.2377], ["N", 0.8333, 1.0, 0.2377], ["N", 0.6667, 0.1667, 0.2377], ["N", 0.8333, 0.5, 0.2377], ["N", 0.0, 0.8333, 0.2377], ["N", 1.0, 0.3333, 0.2377], ["H", 0.3333, 1.0, 0.2596], ["H", 0.1667, 0.1667, 0.2596], ["H", 0.3333, 0.5, 0.2596], ["H", 0.5, 0.8333, 0.2596], ["H", 0.6667, 0.6667, 0.2596], ["H", 0.6667, 0.1667, 0.2596], ["H", 0.8333, 0.5, 0.2596], ["H", 0.0, 0.8333, 0.2596], ["H", 1.0, 0.3333, 0.2596], ["O", 0.498, 0.344, 0.6917], ["O", 0.7764, 0.8712, 0.7734], ["Ti", 0.8283, 0.1968, 0.7934], ["Ti", 0.1201, 0.9542, 0.7356], ["O", 0.8219, 0.1571, 0.9597], ["O", 0.4471, 0.9567, 0.6416], ["O", 0.712, 0.7668, 0.8359], ["O", 0.6392, 0.952, 0.9144], ["Y", 0.9813, 0.8232, 0.6734], ["Ti", 0.9838, 0.6643, 0.7528], ["O", 0.8386, 0.8895, 0.692], ["O", 0.7969, 0.6545, 0.9059], ["O", 0.1586, 0.2128, 0.7826], ["O", 0.1069, 0.6005, 0.7477], ["O", 0.8196, 0.6785, 0.9584], ["Y", 0.3368, 0.5012, 0.9348], ["O", 0.5082, 0.0156, 0.9607], ["O", 0.2476, 0.4579, 0.7506], ["Y", 0.7724, 0.9636, 0.7312], ["O", 0.983, 0.1461, 0.9185], ["Ti", 0.5023, 0.8702, 0.9421], ["O", 0.1609, 0.3179, 0.9591], ["Ti", 0.6355, 0.4107, 0.7644], ["O", 0.2758, 0.3034, 0.906], ["O", 0.654, 0.8607, 0.9621], ["O", 0.8184, 0.1517, 0.6433], ["Y", 0.8591, 0.324, 0.6743], ["O", 0.1776, 0.2704, 0.8466], ["O", 0.4144, 0.0871, 0.9018], ["O", 0.5195, 0.4832, 0.7505], ["O", 0.5795, 0.8458, 0.6946], ["O", 0.4821, 0.0944, 0.8235], ["O", 0.3721, 0.4723, 0.8017], ["Ti", 0.6821, 0.4837, 0.6691], ["O", 0.6675, 0.8355, 0.644], ["Y", 0.8352, 0.5019, 0.8853], ["O", 0.3017, 0.2747, 0.7282], ["Ti", 0.5552, 0.5964, 0.821], ["Ti", 0.1954, 0.493, 0.662], ["O", 0.4436, 0.2692, 0.7881], ["Ti", 0.263, 0.9311, 0.8996], ["O", 0.0332, 0.4862, 0.6455], ["Ti", 0.4548, 0.4604, 0.7121], ["O", 0.5301, 0.5368, 0.6432], ["O", 0.2726, 0.7426, 0.6962], ["O", 0.3013, 0.8024, 0.8087], ["Ti", 0.5496, 0.2872, 0.8256], ["O", 0.9522, 0.6071, 0.7925], ["Ti", 0.4626, 0.8866, 0.7121], ["O", 0.9491, 0.3611, 0.8135], ["O", 0.6095, 0.4026, 0.908], ["O", 0.6141, 0.6076, 0.6932], ["Ti", 0.0783, 0.1364, 0.8183], ["O", 0.714, 0.3656, 0.8466], ["O", 0.7934, 0.5387, 0.749], ["Ti", 0.8248, 0.0033, 0.9365], ["Ti", 0.6427, 0.5356, 0.9338], ["Ti", 0.4116, 0.9138, 0.8391], ["O", 0.2784, 0.152, 0.9594], ["Ti", 0.8654, 0.4641, 0.8184], ["O", 0.499, 0.4927, 0.9619], ["Ti", 0.1549, 0.1451, 0.9334], ["O", 0.9622, 0.5981, 0.8462], ["O", 0.5194, 0.8636, 0.8566], ["O", 0.5632, 0.2583, 0.7397], ["O", 0.0426, 0.7045, 0.9108], ["O", 0.8352, 0.8799, 0.9112], ["Ti", 0.1534, 0.6719, 0.9367], ["Ti", 0.3341, 0.3529, 0.8676], ["Ti", 0.3368, 0.3475, 0.7725], ["O", 0.0813, 0.8432, 0.7702], ["O", 0.8214, 0.6491, 0.6466], ["Ti", 0.7131, 0.8932, 0.8052], ["O", 0.4669, 0.5435, 0.857], ["Y", 0.9835, 0.3367, 0.9328], ["O", 0.2102, 0.0203, 0.6967], ["O", 0.8699, 0.1389, 0.6969], ["O", 0.6391, 0.4948, 0.8079], ["Y", 0.0782, 0.258, 0.7306], ["O", 0.1567, 0.8504, 0.645], ["O", 0.3511, 0.6892, 0.9606], ["O", 0.3163, 0.0427, 0.7467], ["O", 0.6545, 0.0273, 0.797], ["O", 0.09, 0.4292, 0.698], ["O", 0.1675, 0.5294, 0.9161], ["O", 0.8887, 0.1924, 0.7584], ["O", 0.5843, 0.0001, 0.7395], ["Y", 0.6398, 0.7792, 0.8818], ["O", 0.8159, 0.325, 0.9076], ["Y", 0.3173, 0.6314, 0.7835], ["O", 0.3896, 0.7359, 0.7421], ["Ti", 0.3948, 0.1632, 0.7144], ["O", 0.1381, 0.8035, 0.9608], ["O", 0.9692, 0.9933, 0.6447], ["Ti", 0.5304, 0.6748, 0.6659], ["O", 0.9724, 0.9837, 0.9589], ["O", 0.0817, 0.9849, 0.8257], ["O", 0.706, 0.3003, 0.7904], ["O", 0.8892, 0.0847, 0.8157], ["O", 0.1808, 0.3473, 0.6443], ["Ti", 0.2333, 0.6031, 0.7207], ["Ti", 0.8272, 0.0003, 0.6647], ["O", 0.6607, 0.3686, 0.9604], ["Y", 0.5044, 0.0866, 0.773], ["O", 0.1227, 0.976, 0.9141], ["Ti", 0.3297, 0.9946, 0.6609], ["O", 0.4538, 0.0486, 0.6952], ["O", 0.0092, 0.7755, 0.7191], ["O", 0.3567, 0.5409, 0.693], ["O", 0.0265, 0.5185, 0.9614], ["O", 0.2541, 0.883, 0.8603], ["O", 0.543, 0.6208, 0.9149], ["O", 0.8021, 0.4784, 0.6919], ["O", 0.5298, 0.7311, 0.8001], ["O", 0.3308, 0.8239, 0.9186], ["Ti", 0.94, 0.7963, 0.9279], ["O", 0.4291, 0.2764, 0.8526], ["Y", 0.0925, 0.7961, 0.8192], ["Y", 0.6095, 0.2153, 0.9271], ["O", 0.6877, 0.348, 0.6453], ["O", 0.3555, 0.6469, 0.6443], ["O", 0.0164, 0.0358, 0.736], ["O", 0.3478, 0.1446, 0.6433]]}, "structure_after_r2scan": {"lattice_angstrom": [[9.567, 5.524, 0.0], [-9.567, 5.524, 0.0], [0.0, 0.0, 46.408]], "sites_fractional": [["Ga", 0.0054, 0.4979, 0.6057], ["Ga", 0.167, 0.8335, 0.605], ["Ga", 0.9991, 0.9986, 0.6047], ["Ga", 0.1685, 0.3309, 0.604], ["Ga", 0.3399, 0.6673, 0.6046], ["Ga", 0.3364, 0.1642, 0.6045], ["Ga", 0.502, 0.501, 0.604], ["Ga", 0.6689, 0.8318, 0.6036], ["Ga", 0.4969, 0.9952, 0.6039], ["Ga", 0.6683, 0.3312, 0.6055], ["Ga", 0.8317, 0.6616, 0.6065], ["Ga", 0.8314, 0.1633, 0.6038], ["N", 0.1707, 0.6669, 0.5922], ["N", 0.3314, 0.9971, 0.5895], ["N", 0.1679, 0.1639, 0.5915], ["N", 0.3345, 0.4982, 0.5902], ["N", 0.5029, 0.8315, 0.5903], ["N", 0.5025, 0.3336, 0.5914], ["N", 0.6703, 0.6661, 0.5904], ["N", 0.8341, 0.9986, 0.5902], ["N", 0.6642, 0.164, 0.591], ["N", 0.8382, 0.4986, 0.5919], ["N", 0.9977, 0.83, 0.5918], ["N", 0.0007, 0.3303, 0.5908], ["Ga", 0.1673, 0.667, 0.5493], ["Ga", 0.3328, 0.9995, 0.5483], ["Ga", 0.1669, 0.1662, 0.549], ["Ga", 0.3337, 0.5, 0.5485], ["Ga", 0.5003, 0.8331, 0.5485], ["Ga", 0.5005, 0.3334, 0.549], ["Ga", 0.6678, 0.6668, 0.5487], ["Ga", 0.8334, 0.9998, 0.5484], ["Ga", 0.666, 0.1665, 0.5489], ["Ga", 0.8342, 0.5002, 0.5494], ["Ga", 0.9993, 0.8325, 0.5493], ["Ga", 0.0001, 0.3332, 0.5488], ["N", 0.0, 0.5, 0.5348], ["N", 0.1667, 0.8333, 0.5348], ["N", 0.0, 0.0, 0.5348], ["N", 0.1667, 0.3333, 0.5348], ["N", 0.3333, 0.6667, 0.5348], ["N", 0.3333, 0.1667, 0.5348], ["N", 0.5, 0.5, 0.5348], ["N", 0.6667, 0.8333, 0.5348], ["N", 0.5, 0.0, 0.5348], ["N", 0.6667, 0.3333, 0.5348], ["N", 0.8333, 0.6667, 0.5348], ["N", 0.8333, 0.1667, 0.5348], ["Ga", 0.0, 0.5, 0.4927], ["Ga", 0.1667, 0.8333, 0.4927], ["Ga", 0.0, 0.0, 0.4927], ["Ga", 0.1667, 0.3333, 0.4927], ["Ga", 0.3333, 0.6667, 0.4927], ["Ga", 0.3333, 0.1667, 0.4927], ["Ga", 0.5, 0.5, 0.4927], ["Ga", 0.6667, 0.8333, 0.4927], ["Ga", 0.5, 0.0, 0.4927], ["Ga", 0.6667, 0.3333, 0.4927], ["Ga", 0.8333, 0.6667, 0.4927], ["Ga", 0.8333, 0.1667, 0.4927], ["N", 0.1667, 0.6667, 0.4789], ["N", 0.3333, 1.0, 0.4789], ["N", 0.1667, 0.1667, 0.4789], ["N", 0.3333, 0.5, 0.4789], ["N", 0.5, 0.8333, 0.4789], ["N", 0.5, 0.3333, 0.4789], ["N", 0.6667, 0.6667, 0.4789], ["N", 0.8333, 1.0, 0.4789], ["N", 0.6667, 0.1667, 0.4789], ["N", 0.8333, 0.5, 0.4789], ["N", 0.0, 0.8333, 0.4789], ["N", 1.0, 0.3333, 0.4789], ["Ga", 0.1667, 0.6667, 0.4367], ["Ga", 0.3333, 1.0, 0.4367], ["Ga", 0.1667, 0.1667, 0.4367], ["Ga", 0.3333, 0.5, 0.4367], ["Ga", 0.5, 0.8333, 0.4367], ["Ga", 0.5, 0.3333, 0.4367], ["Ga", 0.6667, 0.6667, 0.4367], ["Ga", 0.8333, 1.0, 0.4367], ["Ga", 0.6667, 0.1667, 0.4367], ["Ga", 0.8333, 0.5, 0.4367], ["Ga", 0.0, 0.8333, 0.4367], ["Ga", 1.0, 0.3333, 0.4367], ["N", 0.0, 0.5, 0.4229], ["N", 0.1667, 0.8333, 0.4229], ["N", 0.0, 0.0, 0.4229], ["N", 0.1667, 0.3333, 0.4229], ["N", 0.3333, 0.6667, 0.4229], ["N", 0.3333, 0.1667, 0.4229], ["N", 0.5, 0.5, 0.4229], ["N", 0.6667, 0.8333, 0.4229], ["N", 0.5, 0.0, 0.4229], ["N", 0.6667, 0.3333, 0.4229], ["N", 0.8333, 0.6667, 0.4229], ["N", 0.8333, 0.1667, 0.4229], ["Ga", 0.0, 0.5, 0.3807], ["Ga", 0.1667, 0.8333, 0.3807], ["Ga", 0.0, 0.0, 0.3807], ["Ga", 0.1667, 0.3333, 0.3807], ["Ga", 0.3333, 0.6667, 0.3807], ["Ga", 0.3333, 0.1667, 0.3807], ["Ga", 0.5, 0.5, 0.3807], ["Ga", 0.6667, 0.8333, 0.3807], ["Ga", 0.5, 0.0, 0.3807], ["Ga", 0.6667, 0.3333, 0.3807], ["Ga", 0.8333, 0.6667, 0.3807], ["Ga", 0.8333, 0.1667, 0.3807], ["N", 0.1667, 0.6667, 0.3669], ["N", 0.3333, 1.0, 0.3669], ["N", 0.1667, 0.1667, 0.3669], ["N", 0.3333, 0.5, 0.3669], ["N", 0.5, 0.8333, 0.3669], ["N", 0.5, 0.3333, 0.3669], ["N", 0.6667, 0.6667, 0.3669], ["N", 0.8333, 1.0, 0.3669], ["N", 0.6667, 0.1667, 0.3669], ["N", 0.8333, 0.5, 0.3669], ["N", 0.0, 0.8333, 0.3669], ["N", 1.0, 0.3333, 0.3669], ["H", 0.3333, 1.0, 0.345], ["H", 0.1667, 0.1667, 0.345], ["H", 0.3333, 0.5, 0.345], ["H", 0.5, 0.8333, 0.345], ["H", 0.6667, 0.6667, 0.345], ["H", 0.6667, 0.1667, 0.345], ["H", 0.8333, 0.5, 0.345], ["H", 0.0, 0.8333, 0.345], ["H", 1.0, 0.3333, 0.345], ["Ga", 0.0023, 0.5049, 0.0002], ["Ga", 0.1613, 0.8324, 0.9985], ["Ga", 0.9974, 0.9995, 0.9999], ["Ga", 0.1646, 0.331, 0.9991], ["Ga", 0.3351, 0.6708, 0.001], ["Ga", 0.3278, 0.1673, 0.9986], ["Ga", 0.5007, 0.499, 0.0012], ["Ga", 0.6654, 0.8353, 0.0014], ["Ga", 0.5006, 0.0061, 0.0013], ["Ga", 0.6671, 0.3414, 0.9991], ["Ga", 0.8334, 0.6702, 0.9995], ["Ga", 0.8303, 0.1665, 0.9994], ["N", 0.169, 0.6709, 0.0141], ["N", 0.3296, 0.0006, 0.0124], ["N", 0.1629, 0.1659, 0.0139], ["N", 0.3318, 0.5005, 0.0131], ["N", 0.4997, 0.8381, 0.0146], ["N", 0.4957, 0.3299, 0.0139], ["N", 0.6663, 0.6685, 0.014], ["N", 0.8331, 0.0021, 0.0141], ["N", 0.6676, 0.1733, 0.0134], ["N", 0.8355, 0.5052, 0.0135], ["N", 0.9984, 0.835, 0.0138], ["N", 0.999, 0.3343, 0.013], ["Ga", 0.167, 0.6676, 0.0558], ["Ga", 0.3321, 1.0, 0.0552], ["Ga", 0.1662, 0.1666, 0.0557], ["Ga", 0.3327, 0.4997, 0.0556], ["Ga", 0.4999, 0.834, 0.0564], ["Ga", 0.4992, 0.332, 0.0558], ["Ga", 0.6671, 0.667, 0.056], ["Ga", 0.8339, 0.0008, 0.0559], ["Ga", 0.6674, 0.1682, 0.0556], ["Ga", 0.8337, 0.5008, 0.0556], ["Ga", 0.9998, 0.8335, 0.0557], ["Ga", 0.0, 0.3333, 0.0553], ["N", 0.0, 0.5, 0.0698], ["N", 0.1667, 0.8333, 0.0698], ["N", 0.0, 0.0, 0.0698], ["N", 0.1667, 0.3333, 0.0698], ["N", 0.3333, 0.6667, 0.0698], ["N", 0.3333, 0.1667, 0.0698], ["N", 0.5, 0.5, 0.0698], ["N", 0.6667, 0.8333, 0.0698], ["N", 0.5, 0.0, 0.0698], ["N", 0.6667, 0.3333, 0.0698], ["N", 0.8333, 0.6667, 0.0698], ["N", 0.8333, 0.1667, 0.0698], ["Ga", 0.0, 0.5, 0.1119], ["Ga", 0.1667, 0.8333, 0.1119], ["Ga", 0.0, 0.0, 0.1119], ["Ga", 0.1667, 0.3333, 0.1119], ["Ga", 0.3333, 0.6667, 0.1119], ["Ga", 0.3333, 0.1667, 0.1119], ["Ga", 0.5, 0.5, 0.1119], ["Ga", 0.6667, 0.8333, 0.1119], ["Ga", 0.5, 0.0, 0.1119], ["Ga", 0.6667, 0.3333, 0.1119], ["Ga", 0.8333, 0.6667, 0.1119], ["Ga", 0.8333, 0.1667, 0.1119], ["N", 0.1667, 0.6667, 0.1257], ["N", 0.3333, 1.0, 0.1257], ["N", 0.1667, 0.1667, 0.1257], ["N", 0.3333, 0.5, 0.1257], ["N", 0.5, 0.8333, 0.1257], ["N", 0.5, 0.3333, 0.1257], ["N", 0.6667, 0.6667, 0.1257], ["N", 0.8333, 1.0, 0.1257], ["N", 0.6667, 0.1667, 0.1257], ["N", 0.8333, 0.5, 0.1257], ["N", 0.0, 0.8333, 0.1257], ["N", 1.0, 0.3333, 0.1257], ["Ga", 0.1667, 0.6667, 0.1679], ["Ga", 0.3333, 1.0, 0.1679], ["Ga", 0.1667, 0.1667, 0.1679], ["Ga", 0.3333, 0.5, 0.1679], ["Ga", 0.5, 0.8333, 0.1679], ["Ga", 0.5, 0.3333, 0.1679], ["Ga", 0.6667, 0.6667, 0.1679], ["Ga", 0.8333, 1.0, 0.1679], ["Ga", 0.6667, 0.1667, 0.1679], ["Ga", 0.8333, 0.5, 0.1679], ["Ga", 0.0, 0.8333, 0.1679], ["Ga", 1.0, 0.3333, 0.1679], ["N", 0.0, 0.5, 0.1817], ["N", 0.1667, 0.8333, 0.1817], ["N", 0.0, 0.0, 0.1817], ["N", 0.1667, 0.3333, 0.1817], ["N", 0.3333, 0.6667, 0.1817], ["N", 0.3333, 0.1667, 0.1817], ["N", 0.5, 0.5, 0.1817], ["N", 0.6667, 0.8333, 0.1817], ["N", 0.5, 0.0, 0.1817], ["N", 0.6667, 0.3333, 0.1817], ["N", 0.8333, 0.6667, 0.1817], ["N", 0.8333, 0.1667, 0.1817], ["Ga", 0.0, 0.5, 0.2239], ["Ga", 0.1667, 0.8333, 0.2239], ["Ga", 0.0, 0.0, 0.2239], ["Ga", 0.1667, 0.3333, 0.2239], ["Ga", 0.3333, 0.6667, 0.2239], ["Ga", 0.3333, 0.1667, 0.2239], ["Ga", 0.5, 0.5, 0.2239], ["Ga", 0.6667, 0.8333, 0.2239], ["Ga", 0.5, 0.0, 0.2239], ["Ga", 0.6667, 0.3333, 0.2239], ["Ga", 0.8333, 0.6667, 0.2239], ["Ga", 0.8333, 0.1667, 0.2239], ["N", 0.1667, 0.6667, 0.2377], ["N", 0.3333, 1.0, 0.2377], ["N", 0.1667, 0.1667, 0.2377], ["N", 0.3333, 0.5, 0.2377], ["N", 0.5, 0.8333, 0.2377], ["N", 0.5, 0.3333, 0.2377], ["N", 0.6667, 0.6667, 0.2377], ["N", 0.8333, 1.0, 0.2377], ["N", 0.6667, 0.1667, 0.2377], ["N", 0.8333, 0.5, 0.2377], ["N", 0.0, 0.8333, 0.2377], ["N", 1.0, 0.3333, 0.2377], ["H", 0.3333, 1.0, 0.2596], ["H", 0.1667, 0.1667, 0.2596], ["H", 0.3333, 0.5, 0.2596], ["H", 0.5, 0.8333, 0.2596], ["H", 0.6667, 0.6667, 0.2596], ["H", 0.6667, 0.1667, 0.2596], ["H", 0.8333, 0.5, 0.2596], ["H", 0.0, 0.8333, 0.2596], ["H", 1.0, 0.3333, 0.2596], ["O", 0.5008, 0.3381, 0.6918], ["O", 0.7746, 0.8633, 0.7732], ["Ti", 0.8323, 0.1909, 0.7933], ["Ti", 0.123, 0.9489, 0.7361], ["O", 0.8287, 0.1577, 0.9595], ["O", 0.4513, 0.9586, 0.6417], ["O", 0.7134, 0.7621, 0.8361], ["O", 0.6472, 0.9508, 0.9144], ["Y", 0.9843, 0.8204, 0.6741], ["Ti", 0.9847, 0.6604, 0.7535], ["O", 0.8377, 0.8835, 0.692], ["O", 0.8107, 0.6511, 0.9077], ["O", 0.1604, 0.206, 0.783], ["O", 0.1072, 0.5953, 0.7486], ["O", 0.8243, 0.6793, 0.9594], ["Y", 0.3472, 0.5009, 0.9349], ["O", 0.516, 0.0168, 0.9606], ["O", 0.2474, 0.4511, 0.7506], ["Y", 0.7726, 0.9589, 0.7312], ["O", 0.9895, 0.1432, 0.9182], ["Ti", 0.5105, 0.8707, 0.9424], ["O", 0.168, 0.3193, 0.959], ["Ti", 0.6385, 0.4071, 0.7651], ["O", 0.2808, 0.3032, 0.9061], ["O", 0.6596, 0.8599, 0.9623], ["O", 0.8231, 0.1493, 0.6432], ["Y", 0.8649, 0.3204, 0.6744], ["O", 0.1785, 0.2683, 0.8468], ["O", 0.4245, 0.0877, 0.9017], ["O", 0.5202, 0.4773, 0.7506], ["O", 0.5764, 0.8364, 0.695], ["O", 0.4896, 0.0938, 0.8239], ["O", 0.3723, 0.4682, 0.8014], ["Ti", 0.6858, 0.4795, 0.6694], ["O", 0.6689, 0.8326, 0.6441], ["Y", 0.8441, 0.4999, 0.8855], ["O", 0.304, 0.2685, 0.7284], ["Ti", 0.5539, 0.5923, 0.8216], ["Ti", 0.1991, 0.4912, 0.6623], ["O", 0.4457, 0.2638, 0.7884], ["Ti", 0.2714, 0.9325, 0.8999], ["O", 0.0376, 0.4848, 0.6454], ["Ti", 0.4577, 0.4548, 0.7122], ["O", 0.5316, 0.5338, 0.6432], ["O", 0.2717, 0.7328, 0.6967], ["O", 0.3068, 0.8032, 0.8087], ["Ti", 0.5535, 0.2865, 0.8258], ["O", 0.9525, 0.6045, 0.7935], ["Ti", 0.4599, 0.877, 0.7128], ["O", 0.9567, 0.3565, 0.8126], ["O", 0.6194, 0.4019, 0.9079], ["O", 0.6168, 0.6019, 0.6932], ["Ti", 0.0813, 0.1326, 0.8188], ["O", 0.721, 0.3703, 0.8462], ["O", 0.7947, 0.5361, 0.7491], ["Ti", 0.8318, 0.0003, 0.9365], ["Ti", 0.6537, 0.5341, 0.9343], ["Ti", 0.4171, 0.913, 0.8396], ["O", 0.2876, 0.1543, 0.9594], ["Ti", 0.8751, 0.4603, 0.819], ["O", 0.5068, 0.4946, 0.962], ["Ti", 0.16, 0.1428, 0.9339], ["O", 0.9765, 0.5925, 0.8467], ["O", 0.5262, 0.863, 0.8565], ["O", 0.5645, 0.2527, 0.7404], ["O", 0.055, 0.7048, 0.9102], ["O", 0.8421, 0.8752, 0.9126], ["Ti", 0.162, 0.669, 0.9363], ["Ti", 0.3355, 0.3499, 0.8678], ["Ti", 0.3385, 0.3421, 0.7728], ["O", 0.0825, 0.8386, 0.7707], ["O", 0.8243, 0.6471, 0.6468], ["Ti", 0.7143, 0.8872, 0.8053], ["O", 0.4632, 0.5399, 0.8571], ["Y", 0.9919, 0.3343, 0.9327], ["O", 0.2112, 0.0156, 0.6969], ["O", 0.8741, 0.1342, 0.6968], ["O", 0.635, 0.4908, 0.8076], ["Y", 0.0799, 0.2499, 0.7303], ["O", 0.159, 0.8491, 0.645], ["O", 0.3557, 0.6894, 0.9605], ["O", 0.3189, 0.0351, 0.747], ["O", 0.6583, 0.024, 0.7969], ["O", 0.0915, 0.4233, 0.6981], ["O", 0.1762, 0.5306, 0.9159], ["O", 0.8894, 0.1845, 0.7581], ["O", 0.5835, 0.9921, 0.7397], ["Y", 0.6481, 0.7798, 0.8825], ["O", 0.8245, 0.3226, 0.9073], ["Y", 0.3166, 0.6265, 0.7842], ["O", 0.3894, 0.7279, 0.7425], ["Ti", 0.3986, 0.158, 0.715], ["O", 0.1247, 0.8004, 0.9596], ["O", 0.9717, 0.9892, 0.6447], ["Ti", 0.5322, 0.6702, 0.6662], ["O", 0.9841, 0.9889, 0.9593], ["O", 0.0863, 0.982, 0.8264], ["O", 0.7094, 0.2986, 0.7907], ["O", 0.8919, 0.0784, 0.8154], ["O", 0.1842, 0.3469, 0.644], ["Ti", 0.2312, 0.5941, 0.7217], ["Ti", 0.8306, 0.997, 0.6647], ["O", 0.6696, 0.3712, 0.9604], ["Y", 0.5071, 0.082, 0.7737], ["O", 0.1311, 0.9766, 0.9141], ["Ti", 0.3315, 0.9933, 0.6609], ["O", 0.4528, 0.0413, 0.6954], ["O", 0.0133, 0.7709, 0.7195], ["O", 0.3594, 0.5348, 0.693], ["O", 0.0336, 0.5171, 0.9611], ["O", 0.2605, 0.8819, 0.8606], ["O", 0.5528, 0.6197, 0.9146], ["O", 0.8064, 0.4735, 0.6919], ["O", 0.5293, 0.7272, 0.8008], ["O", 0.3376, 0.8261, 0.9194], ["Ti", 0.9561, 0.7939, 0.93], ["O", 0.4312, 0.274, 0.8526], ["Y", 0.0981, 0.7934, 0.82], ["Y", 0.6194, 0.2162, 0.9272], ["O", 0.6914, 0.3461, 0.6451], ["O", 0.3584, 0.6454, 0.6445], ["O", 0.0167, 0.0284, 0.7359], ["O", 0.348, 0.1427, 0.6434]]}, "definitions": "The barrier for holes is the channel's valence edge less the insulator's, and that for electrons is the insulator's conduction edge less the channel's. By our own rule, the glass's valence edge passes over one filled level for every 20 anions, which in oxides usually puts it 0.2 to 0.7 eV under the highest, and with nitrogen can put it further. Its conduction edge passes over up to as many empty levels that are spread over fewer than ten atoms.", "run_times": ["r²SCAN and HSE06 on the channel's crystal (4 atoms): 11 s on 16 vCPUs (Intel Xeon).", "melt, quench and vibrations of the glass with PET-MAD, 6 runs (97 atoms): 1,514 to 4,468 s each on 4 vCPUs (AMD EPYC).", "r²SCAN relaxation of the glass in the DFT code, 6 runs (97 atoms): 209 to 408 s each on 16 vCPUs (AMD EPYC).", "levels of the glass in the DFT code, once with HSE06 and twice with dielectric-dependent PBE0, 6 runs (97 atoms): 216 to 552 s each on 16 vCPUs (AMD EPYC, Intel Xeon).", "melt and quench of the insulator on the channel with PET-MAD, 10 runs (291 atoms): 898 to 1,803 s each on 16 vCPUs (AMD EPYC, Intel Xeon).", "r²SCAN relaxation of the stack in the DFT code, 10 runs (381 atoms): 363 to 919 s each on 16 vCPUs (AMD EPYC, Intel Xeon)."]}